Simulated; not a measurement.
{"formula": "FeNi14Al", "space_group": "Amm2", "property": "relaxed structure and formation energy", "method": {"name": "r²SCAN", "program": "dft", "known_error": "On magnetic metals in our tests, it missed measured formation enthalpies by 0.08 eV per atom and volumes by 2% on average. Its competing phases and elements may have used any of our builds. Put on one zero, their energies agreed within 0.13 meV per atom in nine of ten, but about one magnetic run in fifty ended in another state."}, "notes": ["A learned potential took the relaxation's first steps, and DFT finished it. No distortion of lower symmetry was looked for, except any that an order of spins or orbitals brings, so the crystal may be unstable against one.", "The hull is built from a list of measured and predicted phases of these elements, in the same method. Most of those were relaxed by a learned potential and then loosely by DFT, which in a few left the potential's cell as it was.", "In our tests the cohesive energies of 22 transition metals missed by 0.4 eV per atom on average, and a compound carries its elements' errors in proportion.", "The states at the Fermi level are averaged over about 0.1 eV.", "A label such as Ni1 counts that element's sites, in the structure's order.", "The formation energy is relative to ferromagnetic bcc Fe, ferromagnetic fcc Ni and fcc Al.", "Our list of phases has no other structure of this formula, so none was compared.", "r²SCAN puts the magnetic metals Cr, Fe and Co too low in energy beside many of their compounds, so one that has been made can seem unstable, most of all where that element is among its competing phases. In our tests, the formation energies of CoSb, Co₂P, Zr₂Co, HfCo₂, FeGe, FeSi and Cr₃Si lay about 0.1 to 0.2 eV per atom above measured ones, but those of Pt's alloys with Cr or Fe (CrPt₃, FePt, FePt₃ and Fe₃Pt) lay about as far below.", "r²SCAN can give a metal moments that are too large, or that the real one lacks, and can choose the wrong order."], "values": {"formation_energy_eV_per_atom": -0.074, "energy_above_hull_meV_per_atom": 66, "cohesive_energy_eV_per_atom": 4.66, "band_gap_eV": 0.0, "states_at_fermi_level_per_eV_per_atom": 1.05, "unenhanced_sommerfeld_coefficient_mJ_per_K2_per_mol_of_atoms": 2.48, "density_g_per_cm3": 8.74, "volume_Å3_per_atom": 10.74, "magnetic_order": "ferromagnetic", "kind_of_order_is_decided_in_this_method": true, "net_moment_μB_per_formula_unit": 11.92, "dimensions_of_bonding": 3, "is_polar": true, "nearest_neighbours_Å": {"Fe–Ni": 2.46, "Ni–Ni": 2.46, "Ni–Al": 2.47}, "neighbours": {"Fe": "10 Ni (2 at 2.46, 2 at 2.47 and 6 at 2.48 Å) and 2 Al at 2.50 Å [anticuboctahedron]", "Ni1, Ni2 and Ni6": "12 Ni at 2.46 to 2.50 Å [anticuboctahedron]", "Ni3": "11 Ni at 2.46 to 2.50 Å and 1 Fe at 2.48 Å [cuboctahedron]", "Ni4": "11 Ni at 2.46 to 2.50 Å and 1 Al at 2.49 Å [cuboctahedron]", "Ni5": "2 Fe at 2.46 and 2.47 Å, 2 Al at 2.47 Å and 8 Ni at 2.47 to 2.51 Å [anticuboctahedron]", "Ni7": "10 Ni at 2.46 to 2.50 Å, 1 Fe at 2.48 Å and 1 Al at 2.48 Å [cuboctahedron]", "Al": "10 Ni (4 at 2.47, 4 at 2.48 and 2 at 2.49 Å) and 2 Fe at 2.50 Å [anticuboctahedron]"}, "lowest_mixture_of_other_formulas": [{"formula": "FeNi8", "space_group": "I4/mmm", "share_of_atoms": 0.562, "formation_energy_eV_per_atom": -0.06, "structure_is_from": "Alexandria"}, {"formula": "Ni3Al", "space_group": "Pm-3m", "share_of_atoms": 0.25, "formation_energy_eV_per_atom": -0.424, "structure_is_from": "the Materials Project"}, {"formula": "Ni", "share_of_atoms": 0.188}], "energy_above_that_mixture_meV_per_atom": 66}, "structure": {"cell": {"a": 8.086, "b": 4.994, "c": 8.512}, "sites": [["Fe", "2a", 0, 0, 0], ["Ni", "2b", 0.5, 0, 0.1622], ["Ni", "2b", 0.5, 0, 0.6624], ["Ni", "4c", 0.2502, 0, 0.832], ["Ni", "4c", 0.2512, 0, 0.3311], ["Ni", "4d", 0, 0.2485, 0.7505], ["Ni", "4e", 0.5, 0.2497, 0.4115], ["Ni", "8f", 0.2505, 0.2494, 0.081], ["Al", "2a", 0, 0, 0.4999]], "relaxed_in": "r²SCAN", "before_relaxation": {"source": "a calculated one from the Alexandria database", "space_group": "Amm2", "cell": {"a": 8.153, "b": 5.029, "c": 8.627}, "sites": [["Fe", "2a", 0, 0, 0], ["Ni", "2b", 0.5, 0, 0.1645], ["Ni", "2b", 0.5, 0, 0.6645], ["Ni", "4c", 0.2493, 0, 0.833], ["Ni", "4c", 0.2512, 0, 0.3324], ["Ni", "4d", 0, 0.2492, 0.7519], ["Ni", "4e", 0.5, 0.25, 0.4145], ["Ni", "8f", 0.2495, 0.2488, 0.0828], ["Al", "2a", 0, 0, 0.5011]]}}, "run_times": {"relaxation_and_ground_state": ["The learned potential PET-OMat, first guess at the structure, which DFT may not use (16 atoms): 8 s on 4 vCPUs (AMD EPYC).", "r²SCAN single point, 2 runs (16 atoms): 39 s (256 k-points, light settings) and 43 s (48 k-points, spin-polarised) on 4 vCPUs (Intel Xeon).", "r²SCAN single point, 9 runs (spin-polarised): from 26 s (16 atoms, 256 k-points, light settings) to 12 min (64 atoms, 120 k-points) on 16 vCPUs (Intel Xeon), summing to 35 min.", "r²SCAN relaxation, 4 runs (spin-polarised): from 58 s (16 atoms, 256 k-points, 5 steps) to 3.0 min (32 atoms, 128 k-points, 5 steps) on 16 vCPUs, summing to 9.4 min.", "r²SCAN single point, 2 runs (32 atoms, 128 k-points, spin-polarised, light settings): 3.1 to 4.4 min each on 16 vCPUs (Intel Xeon).", "r²SCAN single point with band energies (16 atoms, 1,372 k-points, bands at 219 k-points, spin-polarised): 4.0 min on 16 vCPUs (Intel Xeon).", "Together these used 15 vCPU-hours."]}}